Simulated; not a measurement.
{"formula": "VO3", "space_group": "C2/m", "property": "Raman spectrum", "method": {"name": "harmonic modes at Γ, from force constants by displacements in r²SCAN+rVV10", "program": "The DFT code, with our own scripts for the modes and their symmetries", "known_error": "In our tests on 11 magnets with a gap, ten of them with a U, half of 62 measured Raman lines were met within 1.2%, and nine in ten within 3.8%."}, "notes": ["Only a few kinds of bond are examined in naming a mode's motion, so it may also stretch others.", "The magnetic order has less symmetry than the atoms, and the modes are averaged over its domains, so any splitting that it causes is left out.", "Scattering by magnons is left out.", "The remaining notes are on the crystal's structure and ground state.", "Where the moments lie on non-metals, the gap in r²SCAN+rVV10 can be far narrower than a hybrid functional's.", "r²SCAN+rVV10 can choose the wrong magnetic order, or give one to a crystal that really has none."], "caution": "Some of these results are doubtful; see the notes after them.", "structure": {"cell": {"a": 11.617, "b": 3.59, "c": 10.472, "beta": 94.16}, "sites": [["V", "4i", 0.0751, 0, 0.1486], ["V", "4i", 0.2161, 0, 0.8491], ["O", "4i", 0.0728, 0, 0.2972], ["O", "4i", 0.0744, 0, 0.9096], ["O", "4i", 0.1948, 0, 0.7008], ["O", "4i", 0.2468, 0, 0.1103], ["O", "4i", 0.3879, 0, 0.8819], ["O", "4i", 0.4518, 0, 0.4746]], "relaxed_in": "r²SCAN+rVV10", "starting_structure": "a calculated one from the Alexandria database"}, "values": {"lines_allowed_by_symmetry": 24, "strongest_line_cm-1": null, "strongest_line_percent_of_area": null, "strongest_line_efficiency_1e-9_per_cm_per_sr": null, "total_efficiency_1e-9_per_cm_per_sr": null, "lines": [{"frequency_cm-1": 82, "symmetry": "Bg", "kinetic_energy_and_motion": "O 73%, V 27%; turns O₂ groups"}, {"frequency_cm-1": 89, "symmetry": "Bg", "kinetic_energy_and_motion": "O 62%, V 38%"}, {"frequency_cm-1": 90, "symmetry": "Ag", "kinetic_energy_and_motion": "O 92%; turns O₂ groups"}, {"frequency_cm-1": 95, "symmetry": "Ag", "kinetic_energy_and_motion": "V 54%, O 46%"}, {"frequency_cm-1": 102, "symmetry": "Ag", "kinetic_energy_and_motion": "V 57%, O 43%"}, {"frequency_cm-1": 143, "symmetry": "Ag", "kinetic_energy_and_motion": "O 65%, V 35%"}, {"frequency_cm-1": 156, "symmetry": "Ag", "kinetic_energy_and_motion": "O 65%, V 35%"}, {"frequency_cm-1": 167, "symmetry": "Bg", "kinetic_energy_and_motion": "V 63%, O 37%"}, {"frequency_cm-1": 241, "symmetry": "Bg", "kinetic_energy_and_motion": "O 100%"}, {"frequency_cm-1": 260, "symmetry": "Ag", "kinetic_energy_and_motion": "O 89%"}, {"frequency_cm-1": 277, "symmetry": "Bg", "kinetic_energy_and_motion": "O 73%, V 27%"}, {"frequency_cm-1": 285, "symmetry": "Bg", "kinetic_energy_and_motion": "O 69%, V 31%"}, {"frequency_cm-1": 324, "symmetry": "Ag", "kinetic_energy_and_motion": "O 84%, V 16%"}, {"frequency_cm-1": 393, "symmetry": "Ag", "kinetic_energy_and_motion": "O 91%"}, {"frequency_cm-1": 402, "symmetry": "Ag", "kinetic_energy_and_motion": "O 77%, V 23%"}, {"frequency_cm-1": 449, "symmetry": "Ag", "kinetic_energy_and_motion": "V 54%, O 46%"}, {"frequency_cm-1": 482, "symmetry": "Ag", "kinetic_energy_and_motion": "O 97%"}, {"frequency_cm-1": 494, "symmetry": "Bg", "kinetic_energy_and_motion": "O 89%"}, {"frequency_cm-1": 544, "symmetry": "Ag", "kinetic_energy_and_motion": "O 59%, V 41%"}, {"frequency_cm-1": 709, "symmetry": "Bg", "kinetic_energy_and_motion": "O 98%"}, {"frequency_cm-1": 757, "symmetry": "Ag", "kinetic_energy_and_motion": "O 95%; stretches V–O"}, {"frequency_cm-1": 1089, "symmetry": "Ag", "kinetic_energy_and_motion": "O 76%, V 24%; stretches V–O"}, {"frequency_cm-1": 1133, "symmetry": "Ag", "kinetic_energy_and_motion": "O 74%, V 26%; stretches V–O"}, {"frequency_cm-1": 1605, "symmetry": "Ag", "kinetic_energy_and_motion": "O 100%; stretches O–O"}], "optical_modes_by_where_symmetry_allows_them": {"Raman": "16Ag + 8Bg", "infrared": "7Au + 14Bu"}}, "ground_state": {"method": "r²SCAN+rVV10", "program": "dft", "energy_above_hull_meV_per_atom": 48, "magnetic_order": "antiferromagnetic"}, "notes_on_the_results": {"notes": ["The lines' areas aren't calculated. The DFT code gives a magnet's only in a GGA, and in PBEsol without a U this one has no gap, or almost none.", "In its harmonic spectrum, by frozen waves, a mode at Γ or on the zone's boundary is too soft, beside the calculation's noise, to be sure of its frequency or that it's real.", "The remaining notes are on the crystal's structure and ground state.", "Learned potentials relaxed some other structures of this formula and put them higher, and DFT didn't calculate them, so one may still be lower."]}, "run_times": {"this_property": ["r²SCAN+rVV10 finite-difference Γ-point phonons with their ground state (32 atoms, 90 k-points, spin-polarised): 71 min on 16 vCPUs (Intel Xeon).", "PBEsol single point (32 atoms, 24 k-points, spin-polarised): 9 s on 16 vCPUs (AMD EPYC).", "Together these used 19 vCPU-hours."]}}